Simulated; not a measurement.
{"formula": "K4ScPu3O12", "space_group": "Im-3m", "property": "band gap", "method": {"name": "HSE06, without phonons or spin–orbit coupling", "program": "dft", "known_error": "We have no test on such magnets, and in our tests on four magnetic dioxides of actinides HSE06 missed the measured gap by 0.3 eV on average."}, "notes": ["Whether the gap is direct is left open, since the calculated cell is nearly 4 copies of a smaller one, whose bands it folds together.", "HSE06 with spin–orbit coupling isn't set up here for magnets.", "Spin–orbit coupling, which is left out, splits a partly filled f shell, and may change this gap markedly.", "The remaining notes are on the crystal's structure and ground state.", "A partly filled 5f shell has several states in r²SCAN, and a calculation can end in one that is up to 0.1 eV per atom above the lowest, with another gap and another ranking of the magnetic orders.", "The ground state's two gaps alone don't show whether spin–orbit coupling has inverted the bands.", "r²SCAN can give a metal moments that are too large, or that the real one lacks, and can choose the wrong order."], "caution": "The crystal's structure or ground state is in some doubt; see the notes after the results.", "values": {"band_gap_eV": 1.78, "gap_type": null, "least_direct_gap_eV": null, "band_gap_with_spin_orbit_eV": null}, "structure": {"cell": {"a": 8.391}, "sites": [["K", "8c", 0.25, 0.25, 0.25], ["Sc", "2a", 0, 0, 0], ["Pu", "6b", 0, 0.5, 0.5], ["O", "12d", 0.25, 0, 0.5], ["O", "12e", 0.2584, 0, 0]], "relaxed_in": "r²SCAN", "starting_structure": "a calculated one from the Alexandria database"}, "ground_state": {"method": "r²SCAN", "program": "dft", "energy_above_hull_meV_per_atom": 46, "band_gap_eV": 0.0, "band_gap_with_spin_orbit_eV": 0.32, "magnetic_order": "ferromagnetic", "kind_of_order_is_decided_in_this_method": false}, "notes_on_the_results": {"notes": ["The structure was relaxed as a metal's, since r²SCAN leaves it no gap.", "The remaining notes are on the crystal's structure and ground state.", "The ground state's moments on plutonium are the spins alone, without the orbital moments that spin–orbit coupling brings. The real moments on plutonium, and their order, may be quite different, or they may vanish.", "The gap depends on the magnetic order: on the k-points of the final runs in r²SCAN, an order with opposed spins at +6.3 meV per Pu has a gap of about 0.7 eV, where the given order has none.", "A distortion to a lower symmetry strains the crystal by up to 0.3% and shifts atoms by up to 0.07 Å, which is averaged out in the structure that is given.", "r²SCAN puts the filled 5f levels of plutonium too high and the empty ones too low, which can close a gap, and then makes its magnetic order unreliable. Such salts are usually insulators, so the real crystal may well have a gap."]}, "run_times": {"this_property": ["HSE06 single point with band energies (20 atoms, 4×4×4 k-mesh, bands at 2 k-points, spin-polarised): 5.8 min on 16 vCPUs (AMD EPYC).", "HSE06 single point with band energies (20 atoms, 4×4×4 k-mesh, bands at 2 k-points, spin-polarised): 32 min on 32 vCPUs (Intel Xeon).", "PBEsol+U single point, 2 runs (20 atoms, 2×2×2 k-mesh, spin-polarised): 29 to 45 s each on 4 vCPUs (Intel Xeon).", "PBEsol+U search for the lowest filling of the orbitals (20 atoms, 2×2×2 k-mesh, spin-polarised, light settings): 5.0 min on 4 vCPUs (Intel Xeon).", "Together these used 19 vCPU-hours."]}}